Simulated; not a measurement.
{"series": "recombinative desorption, as the site's atoms change (reaction: H* + H* → H₂(g); crystal: Ge; face: (001)-2×1; cover of the other sites: H; site: two neighbouring top atoms that aren't dimerised)", "what_changes": "the site's atoms", "about": "These values are gathered from the members' own records, and the series may have further members that aren't given here. A pair of members is compared in the methods that have both. The methods disagree on it if two put it in opposite orders, each by more than any stated margin, and it's otherwise too close to tell if one is within that margin. Signs are counted likewise. A percentage is null where the mean size is within the margin. Agreement between methods doesn't show that they're right.", "quantities": [{"quantity": "the barrier from the lowest earlier minimum on the surface to the saddle, in eV", "methods_and_checks": ["Plane-wave PAW DFT on slabs in the DFT code, with no zero-point terms. A learned potential proposed the structures, r²SCAN+rVV10 converged them, and any other method is a single point on those. This sort of step missed our check against measurements. Against 6 measured barriers to the desorption of H₂ from Si, Ge and diamond, and of HCl and HBr from Ge, with zero-point terms added and the lowest of our mechanisms for each, r²SCAN+rVV10 was off by 0.33 eV on average (15% of their mean size), and too high in 4. On the same structures the error was 0.34 eV (15%) in HSE06-D3(BJ), 0.43 eV (19%) in rev-vdW-DF2, 0.49 eV (21%) in RPBE. Of 8 differences over 0.3 eV between those cases, r²SCAN+rVV10 had the right sign in 8, and was off by 0.63 eV (39%) on average. Most of the references rest on desorption peaks with an assumed prefactor, and are uncertain by about 15%. The largest misses, on diamond, are each for one mechanism. RPBE has no dispersion term, so can put a state that dispersion binds, as it does a large adsorbed molecule, far too high. The methods' agreement is therefore also counted without it. A value “on a cluster” is a hybrid's on the slab, corrected to the named method on a cluster that is cut from it, and so isn't independent of that hybrid's."], "members": [{"member": "with one atom from each of two neighbouring top atoms that aren't dimerised (GeH–H and GeH–H)", "r²SCAN+rVV10": 2.08, "HSE06-D3(BJ)": 2.12, "rev-vdW-DF2": 1.83, "RPBE": 1.84}, {"member": "with one atom from each of two neighbouring top atoms that aren't dimerised (GeH–H and SnH–H)", "r²SCAN+rVV10": 1.67, "HSE06-D3(BJ)": 1.67, "rev-vdW-DF2": 1.34, "RPBE": 1.35, "ωB97M-V on a cluster": 1.77}], "agreement": {"margin": 0.03, "all methods but RPBE and ωB97M-V on a cluster": {"on_each_member's_sign": {"agree": 2, "disagree": 0}, "on_each_pair's_order": {"agree": 1, "disagree": 0}}, "all methods": {"on_each_member's_sign": {"agree": 2, "disagree": 0}, "on_each_pair's_order": {"agree": 1, "disagree": 0}}, "HSE06-D3(BJ) against r²SCAN+rVV10": {"on_each_member's_sign": {"agree": 2, "disagree": 0}, "on_each_pair's_order": {"agree": 1, "disagree": 0}, "mean_difference": 0.02, "mean_absolute_difference_as_percent_of_the_mean_size": 1.1, "mean_absolute_difference_in_changes_between_members_as_percent_of_their_mean_size": 9.8}, "rev-vdW-DF2 against r²SCAN+rVV10": {"on_each_member's_sign": {"agree": 2, "disagree": 0}, "on_each_pair's_order": {"agree": 1, "disagree": 0}, "mean_difference": -0.29, "mean_absolute_difference_as_percent_of_the_mean_size": 15.5, "mean_absolute_difference_in_changes_between_members_as_percent_of_their_mean_size": 19.5}, "RPBE against r²SCAN+rVV10": {"on_each_member's_sign": {"agree": 2, "disagree": 0}, "on_each_pair's_order": {"agree": 1, "disagree": 0}, "mean_difference": -0.28, "mean_absolute_difference_as_percent_of_the_mean_size": 14.9, "mean_absolute_difference_in_changes_between_members_as_percent_of_their_mean_size": 19.5}}}, {"quantity": "the largest rise on the whole way from the reactants to the products, any desorption included, in eV", "methods_and_checks": ["Plane-wave PAW DFT on slabs in the DFT code, with no zero-point terms. A learned potential proposed the structures, r²SCAN+rVV10 converged them, and any other method is a single point on those. This sort of step missed our check against measurements. Against 6 measured barriers to the desorption of H₂ from Si, Ge and diamond, and of HCl and HBr from Ge, with zero-point terms added and the lowest of our mechanisms for each, r²SCAN+rVV10 was off by 0.33 eV on average (15% of their mean size), and too high in 4. On the same structures the error was 0.34 eV (15%) in HSE06-D3(BJ), 0.43 eV (19%) in rev-vdW-DF2, 0.49 eV (21%) in RPBE. Of 8 differences over 0.3 eV between those cases, r²SCAN+rVV10 had the right sign in 8, and was off by 0.63 eV (39%) on average. Most of the references rest on desorption peaks with an assumed prefactor, and are uncertain by about 15%. The largest misses, on diamond, are each for one mechanism. RPBE has no dispersion term, so can put a state that dispersion binds, as it does a large adsorbed molecule, far too high. The methods' agreement is therefore also counted without it. A value “on a cluster” is a hybrid's on the slab, corrected to the named method on a cluster that is cut from it, and so isn't independent of that hybrid's."], "members": [{"member": "with one atom from each of two neighbouring top atoms that aren't dimerised (GeH–H and GeH–H)", "r²SCAN+rVV10": 2.08, "HSE06-D3(BJ)": 2.12, "rev-vdW-DF2": 1.83, "RPBE": 1.84}, {"member": "with one atom from each of two neighbouring top atoms that aren't dimerised (GeH–H and SnH–H)", "r²SCAN+rVV10": 1.67, "HSE06-D3(BJ)": 1.67, "rev-vdW-DF2": 1.34, "RPBE": 1.35, "ωB97M-V on a cluster": 1.77}], "agreement": {"margin": 0.03, "all methods but RPBE and ωB97M-V on a cluster": {"on_each_member's_sign": {"agree": 2, "disagree": 0}, "on_each_pair's_order": {"agree": 1, "disagree": 0}}, "all methods": {"on_each_member's_sign": {"agree": 2, "disagree": 0}, "on_each_pair's_order": {"agree": 1, "disagree": 0}}, "HSE06-D3(BJ) against r²SCAN+rVV10": {"on_each_member's_sign": {"agree": 2, "disagree": 0}, "on_each_pair's_order": {"agree": 1, "disagree": 0}, "mean_difference": 0.02, "mean_absolute_difference_as_percent_of_the_mean_size": 1.1, "mean_absolute_difference_in_changes_between_members_as_percent_of_their_mean_size": 9.8}, "rev-vdW-DF2 against r²SCAN+rVV10": {"on_each_member's_sign": {"agree": 2, "disagree": 0}, "on_each_pair's_order": {"agree": 1, "disagree": 0}, "mean_difference": -0.29, "mean_absolute_difference_as_percent_of_the_mean_size": 15.5, "mean_absolute_difference_in_changes_between_members_as_percent_of_their_mean_size": 19.5}, "RPBE against r²SCAN+rVV10": {"on_each_member's_sign": {"agree": 2, "disagree": 0}, "on_each_pair's_order": {"agree": 1, "disagree": 0}, "mean_difference": -0.28, "mean_absolute_difference_as_percent_of_the_mean_size": 14.9, "mean_absolute_difference_in_changes_between_members_as_percent_of_their_mean_size": 19.5}}}, {"quantity": "the reaction energy, in eV", "methods_and_checks": ["Plane-wave PAW DFT on slabs in the DFT code, with no zero-point terms. A learned potential proposed the structures, r²SCAN+rVV10 converged them, and any other method is a single point on those. This sort of step missed our check against measurements. Against 6 measured barriers to the desorption of H₂ from Si, Ge and diamond, and of HCl and HBr from Ge, with zero-point terms added and the lowest of our mechanisms for each, r²SCAN+rVV10 was off by 0.33 eV on average (15% of their mean size), and too high in 4. On the same structures the error was 0.34 eV (15%) in HSE06-D3(BJ), 0.43 eV (19%) in rev-vdW-DF2, 0.49 eV (21%) in RPBE. Of 8 differences over 0.3 eV between those cases, r²SCAN+rVV10 had the right sign in 8, and was off by 0.63 eV (39%) on average. Most of the references rest on desorption peaks with an assumed prefactor, and are uncertain by about 15%. The largest misses, on diamond, are each for one mechanism. RPBE has no dispersion term, so can put a state that dispersion binds, as it does a large adsorbed molecule, far too high. The methods' agreement is therefore also counted without it. A value “on a cluster” is a hybrid's on the slab, corrected to the named method on a cluster that is cut from it, and so isn't independent of that hybrid's."], "members": [{"member": "with one atom from each of two neighbouring top atoms that aren't dimerised (GeH–H and GeH–H)", "r²SCAN+rVV10": -0.02, "HSE06-D3(BJ)": 0.02, "rev-vdW-DF2": -0.12, "RPBE": -0.29, "ωB97M-V on a cluster": 0.06}, {"member": "with one atom from each of two neighbouring top atoms that aren't dimerised (GeH–H and SnH–H)", "r²SCAN+rVV10": -0.27, "HSE06-D3(BJ)": -0.23, "rev-vdW-DF2": -0.34, "RPBE": -0.52, "ωB97M-V on a cluster": -0.18}], "agreement": {"margin": 0.03, "all methods but RPBE and ωB97M-V on a cluster": {"on_each_member's_sign": {"agree": 1, "disagree": 0, "too_close_to_tell": 1}, "on_each_pair's_order": {"agree": 1, "disagree": 0}}, "all methods": {"on_each_member's_sign": {"agree": 1, "disagree": 1}, "on_each_pair's_order": {"agree": 1, "disagree": 0}}, "HSE06-D3(BJ) against r²SCAN+rVV10": {"on_each_member's_sign": {"agree": 1, "disagree": 0, "too_close_to_tell": 1}, "on_each_pair's_order": {"agree": 1, "disagree": 0}, "mean_difference": 0.04, "mean_absolute_difference_as_percent_of_the_mean_size": 27.6, "mean_absolute_difference_in_changes_between_members_as_percent_of_their_mean_size": 0.0}, "rev-vdW-DF2 against r²SCAN+rVV10": {"on_each_member's_sign": {"agree": 1, "disagree": 0, "too_close_to_tell": 1}, "on_each_pair's_order": {"agree": 1, "disagree": 0}, "mean_difference": -0.085, "mean_absolute_difference_as_percent_of_the_mean_size": 58.6, "mean_absolute_difference_in_changes_between_members_as_percent_of_their_mean_size": 12.0}, "RPBE against r²SCAN+rVV10": {"on_each_member's_sign": {"agree": 1, "disagree": 0, "too_close_to_tell": 1}, "on_each_pair's_order": {"agree": 1, "disagree": 0}, "mean_difference": -0.26, "mean_absolute_difference_as_percent_of_the_mean_size": 179.3, "mean_absolute_difference_in_changes_between_members_as_percent_of_their_mean_size": 8.0}, "ωB97M-V on a cluster against r²SCAN+rVV10": {"on_each_member's_sign": {"agree": 1, "disagree": 0, "too_close_to_tell": 1}, "on_each_pair's_order": {"agree": 1, "disagree": 0}, "mean_difference": 0.085, "mean_absolute_difference_as_percent_of_the_mean_size": 58.6, "mean_absolute_difference_in_changes_between_members_as_percent_of_their_mean_size": 4.0}}}]}